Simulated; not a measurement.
{"formula": "Sc2Ir3Ge", "space_group": "R-3m", "property": "orbital make-up of the electronic states", "method": {"name": "r²SCAN, with Löwdin's projections of the states", "program": "our DFT code", "known_error": "In our tests on 61 crystals, our DFT code and VASP agreed within 0.05 eV on a centre and 1 point on a share nine times in ten, but another choice of orbitals often changes a share by 10 to 60% of itself, and typically moves a centre by 0.1 eV, or by 0.3 for an early metal's d and 0.7 for a metal's p."}, "notes": ["Our DFT code projects the states on free atoms' orbitals, made orthogonal by Löwdin's method, and our own script averages over energy, so counts and shares are approximate.", "A shell's centre is the mean energy of the middle 80% of its filled states, over all its element's atoms, and its marks are the means around their 10% and 90% points. Its count includes its share of the bonds, so a formally empty shell has one too.", "Energies are from the Fermi level, and states are counted down to −12 eV, or −17 for Sc 3d, Ge 4s and Ge 4p. A shell may have gaps between its marks, so its centre is a mean and needn't be a level. Weight in a distant band can pull a mark far out, and the centre too.", "Densities of states are of both spins, and are converged to about 5%, except beside narrow peaks and in dips. Those at the Fermi level are averaged over about 0.1 eV, so beside a steep edge they take in its tail.", "The rest of the states lies in shells that aren't named, such as most elements' outer s, or in no orbital, as between the atoms. Most metals' empty p shells aren't projected on, so their neighbours' counts and shares take in part of that weight.", "The d shell of Sc is wide enough to take in part of the neighbours' states, so its weight in the filled states and at the Fermi level can be too high.", "These states are calculated without spin–orbit coupling, which would split Ir 5d."], "structure": {"cell": {"a": 5.411, "c": 11.639}, "sites": [["Sc", "6c", 0, 0, 0.3734], ["Ir", "9d", 0.5, 0, 0.5], ["Ge", "3a", 0, 0, 0]], "relaxed_in": "r²SCAN", "starting_structure": "a calculated one from the Alexandria database"}, "values": {"filled_shells": {"Sc 3d": {"electrons_per_atom": 1.8, "centre_eV": -2.47, "lower_mark_eV": -5.4, "upper_mark_eV": -0.4}, "Ir 5d": {"electrons_per_atom": 8.1, "centre_eV": -3.08, "lower_mark_eV": -5.5, "upper_mark_eV": -0.9}, "Ge 4s": {"electrons_per_atom": 1.4, "centre_eV": -10.17, "lower_mark_eV": -11.4, "upper_mark_eV": -4.1}, "Ge 4p": {"electrons_per_atom": 2.9, "centre_eV": -4.8, "lower_mark_eV": -7.1, "upper_mark_eV": -1.6}}, "states_at_the_fermi_level_per_eV_per_atom": 0.61, "mean_states_per_eV_per_atom_in_ranges_from_the_fermi_level": {"−1.5 to 0 eV": 0.8, "−0.3 to 0 eV": 0.57, "0 to 0.3 eV": 0.57, "0 to 1.5 eV": 0.65}, "shares_at_the_fermi_level_percent": {"Ir 5d": 44, "Sc 3d": 30, "Ge 4p": 8, "Ge 4s": 1, "the rest": 18}, "states_at_the_fermi_level_per_eV_per_atom_of_its_element": {"Sc 3d": 0.54, "Ir 5d": 0.53, "Ge 4s": 0.03, "Ge 4p": 0.3}}, "ground_state": {"method": "r²SCAN", "program": "our DFT code", "energy_above_hull_meV_per_atom": 78, "magnetic_order": "none"}, "notes_on_the_results": {"notes": ["Within 1.5 eV of the Fermi level the density of states, per eV and atom and averaged over about 0.1 eV, is highest (1.07) at −0.60 eV. Within 1.5 eV of the Fermi level it is lowest (0.41) at +0.45 eV."]}, "run_times": {"this_property": ["Our DFT code, r²SCAN single point with density of states (6 atoms, 8×8×8 k-mesh, 15×15×15 k-mesh for the density of states): 11 s on 16 vCPUs (AMD EPYC)."]}}